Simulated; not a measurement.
{"formula": "C2H10F7N2Ta", "space_group": "C2/c", "property": "Bader charges", "method": {"name": "r²SCAN+rVV10, with Bader's analysis of the density", "program": "our DFT code", "known_error": "In our tests on over 100 crystals, our DFT code's and VASP's mean charges of an element differed by 0.01 e in the median, and by about 0.3 e at most, in perchlorates, where our DFT code's match a calculation with all the electrons."}, "notes": ["Sites are numbered by element in the order of the structure's list, and are given only where an element's atoms differ by 0.05 e or more.", "A Bader charge is not an oxidation state: in a salt it's usually smaller, and in an alloy it also counts how the atoms share the space.", "Our own script averages the atoms' charges, and gives any maximum of the density on a bond between two like atoms of a non-metal or metalloid to those atoms.", "The values leave out spin–orbit coupling.", "The remaining notes are on the crystal's structure and ground state.", "In a crystal of molecules, the gap in r²SCAN+rVV10 was typically 35 to 45% narrower than by G₀W₀ in our tests.", "With spin–orbit coupling a gap in r²SCAN+rVV10 is usually too narrow, so it needn't be nearer the real one than the gap without."], "structure": {"cell": {"a": 9.697, "b": 7.565, "c": 11.463, "beta": 107.13}, "sites": [["N", "8f", 0.1617, 0.0102, 0.4425], ["H", "8f", 0.1095, 0.1277, 0.0819], ["H", "8f", 0.113, 0.1056, 0.5973], ["H", "8f", 0.124, 0.0819, 0.8743], ["H", "8f", 0.149, 0.1326, 0.4017], ["H", "8f", 0.2695, 0.0139, 0.9844], ["Ta", "4e", 0, 0.5498, 0.25], ["C", "8f", 0.0801, 0.0033, 0.0329], ["F", "4e", 0, 0.8166, 0.25], ["F", "8f", 0.0902, 0.3426, 0.3461], ["F", "8f", 0.0881, 0.3668, 0.9196], ["F", "8f", 0.1781, 0.4319, 0.7113]], "relaxed_in": "r²SCAN+rVV10", "starting_structure": "a measured one from the Crystallography Open Database"}, "values": {"mean_charges_e": {"N": -1.15, "H": 0.35, "Ta": 3.29, "C": 0.31, "F": -0.73}, "charges_of_unlike_sites_e": {"H1": 0.08, "H2": 0.1, "H3": 0.52, "H4": 0.51, "H5": 0.52}, "mean_basin_volumes_Å3": {"N": 12.5, "H": 3.9, "Ta": 8.4, "C": 7.7, "F": 15.7}}, "ground_state": {"method": "r²SCAN+rVV10", "program": "our DFT code", "energy_above_hull_meV_per_atom": 0, "magnetic_order": "none"}, "run_times": {"this_property": ["Our DFT code, r²SCAN+rVV10 single point with Bader charges (44 atoms, 108 k-points): 17 s on 16 vCPUs (Intel Xeon)."]}}